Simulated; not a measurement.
{"formula": "Cu2AuAsSe4", "space_group": "I-42m", "property": "lattice thermal conductivity", "of": {"temperature_K": 300}, "method": {"name": "the phonons' Boltzmann equation with three-phonon, four-phonon and isotope scattering but none by electrons, and wave-like tunnelling between branches, on forces from r²SCAN", "program": "The DFT code, phono3py 4.13 and FourPhonon 1.3, with our own scripts for the force constants", "known_error": "In our tests near 300 K, some in PBEsol, crystals that were too anharmonic for this method or had imaginary modes came out at 0.3 to 4 times the measured value."}, "notes": ["Cu and Au are ordered here on sites with like surroundings, over which a real sample may mix them at random. The conductivity is the ordered model's. Scattering by disorder is left out, so the disordered alloy's may be several times lower, above all where it mixes unlike masses.", "In r²SCAN the crystal has no gap, or one of under 0.1 eV. Heat that electrons carry, which is most of a good metal's, is left out, and so is their scattering of phonons. In our test, InAs, InSb and black phosphorus, whose calculated gaps are under 0.1 eV, came within 13% of their measured conductivities. Cu, TiC and θ-TaN came within 15% of the lattice's part in published calculations that have that scattering, but W was 4 times as high. Al was about 2 to 3.5 times as high as published even without it. TiN, HfN, TaC and NbC, which were checked for their high values, were 4 to 9 times as high as published lattice parts.", "The supercells' electrons are smeared by 0.2 eV, which weakens any anomaly that comes from the Fermi surface.", "Wavevectors q are in the reciprocal axes of the conventional cell.", "The values leave out spin–orbit coupling.", "The remaining notes are on the crystal's structure and ground state.", "r²SCAN puts Cu's and Ag's filled d levels too high, so such a compound's gap is typically 0.6 to 1.1 eV too narrow, and can close."], "caution": "Some of these results are doubtful; see the notes after them.", "structure": {"cell": {"a": 5.747, "c": 10.959}, "sites": [["Cu", "4d", 0, 0.5, 0.25], ["Au", "2a", 0, 0, 0], ["As", "2b", 0, 0, 0.5], ["Se", "8i", 0.2389, 0.2389, 0.3653]], "relaxed_in": "r²SCAN", "starting_structure": "a calculated one from the Alexandria database"}, "values": {"conductivity_W_per_m_K": null}, "ground_state": {"method": "r²SCAN", "program": "dft", "energy_above_hull_meV_per_atom": 67, "magnetic_order": "none"}, "notes_on_the_results": {"notes": ["The conductivity isn't settled, since at 300 K the calculated widths of its phonons are on average 25.9% of their frequencies, counting none as over 100%, and we trust this perturbation theory only up to 8%. Without four-phonon scattering, whose calculated rates are unsure once they are so high, the mean width would be 15.0%. The fitted force constants give no imaginary phonon.", "The solution itself came to 0.34 W/(m K), as a mean over directions. That and the figures below may be far off, and count as no values. In our tests, crystals that were too anharmonic mostly came out at 0.4 to 0.9 times their measured conductivities, but CuI at 4 times. The force constants were fitted to the forces in 140 randomly displaced supercells, without the long-range forces of Born charges, which need a gap.", "By direction, the solution came to 0.36 W/(m K) in the plane of a and b, and 0.29 along c.", "The heat capacity is 1.76 MJ/(m³ K). In displacements as large as classical thermal motion's, the cubic forces are 28% of the harmonic ones. The strongest bonds set that figure, which says little of a loosely held atom. Over all the modes, most of which carry little heat, the phonons' widths are on average 25.9% of their frequencies, and would be 15.0% without four-phonon scattering. Four-phonon collisions make 31% of the scattering of those that carry the heat.", "Half of the heat is carried by phonons below 69 cm⁻¹, and nine tenths below 159, in a spectrum that reaches 232 and whose widest gap runs from 199 to 215. Half is carried by free paths of over 0.87 nm, in modes that hold 3.6% of the heat capacity. Half is carried by phonons that are faster than 1.3 km/s, and half by those that live longer than 0.76 ps. These medians follow whichever modes still carry the heat, so more scattering can raise them.", "By frequency, in steps of 25 cm⁻¹ from zero, the shares of the heat are 7, 17, 36, 24, 6, 1, 3, 2 and 3%, with 2% above 225. By branch, counted from the lowest at each wavevector, the first 6 carry 1, 1, 2, 11, 13 and 9%, and the other 18 together 63%.", "These are the 8 modes with the largest shares of the heat on this mesh of 1,210 wavevectors, each with its number of equivalent wavevectors, its frequency, speed and lifetime, and their joint share: branch 6 at q = (2/11, 1/11, 1/5), ×16, 58 cm⁻¹, 3.0 km/s, 0.81 ps, 2.2%; branch 7 at q = (3/11, 1/11, 1/5), ×16, 71 cm⁻¹, 2.9 km/s, 0.86 ps, 2.0%; branch 9 at q = (2/11, 1/11, 3/5), ×16, 86 cm⁻¹, 2.5 km/s, 1.1 ps, 1.9%; branch 5 at q = (1/11, 0, 0), ×4, 21 cm⁻¹, 3.5 km/s, 1.3 ps, 1.7%; branch 5 at q = (0, 0, 1/5), ×2, 20 cm⁻¹, 3.0 km/s, 2.7 ps, 1.6%; branch 7 at q = (2/11, 1/11, 2/5), ×16, 69 cm⁻¹, 2.4 km/s, 0.98 ps, 1.6%; branch 7 at q = (2/11, 2/11, 1/5), ×8, 68 cm⁻¹, 3.2 km/s, 1.1 ps, 1.5%; branch 7 at q = (1/11, 1/11, 2/5), ×8, 61 cm⁻¹, 2.9 km/s, 1.1 ps, 1.4%. The modes nearest Γ also stand for the longer waves that the mesh misses, so their shares, and those of the lowest frequencies, depend on the mesh. The four-phonon rates are sampled at random, so the lifetime and share of a mode that is scattered mostly that way can be far off.", "It would be 28% higher without four-phonon scattering, the same with one isotope of each element, and the same by relaxation times, which treat every collision as resisting the flow. Tunnelling between modes gives 64% of it, or 0.22 W/(m K), which is left out of the shares of the heat above. In grains of 100 nm, whose walls scatter every phonon, it is 0.34 W/(m K), or 100% as much. That includes 0.22 W/(m K) of tunnelling, which was calculated again with the walls' scattering added to the modes' widths. Of the heat in those grains, tunnelling aside, half is carried below 69 cm⁻¹ and nine tenths below 160, and the lowest three branches carry 4%. With tunnelling, the conductivity within such a grain is 0.36 W/(m K) along a, 0.36 along b and 0.29 along c. Tunnelling isn't calculated again for the mean values without four-phonon scattering and with one isotope of each element, but is held at 0.22 W/(m K).", "By the fitted force constants, the lowest optical mode at Γ is 13 cm⁻¹, moving the atoms mostly perpendicular to c, with 52% of its kinetic energy on Au, 27% on Se and 21% on Cu; and the lowest mode of the waves that double the cell, at the zone-boundary point q = (0, 0, 1), is 15 cm⁻¹, moving the atoms mostly perpendicular to c, with 81% of its kinetic energy on Au and 15% on Se. Under 40 cm⁻¹ the fit can be off by tens of cm⁻¹, and can hide a weak instability. A mode can be low because its atoms are heavy, so these shares needn't show which atom is held most loosely.", "At 300 K its phonons are strongly damped. Heat then also shifts their frequencies, which is left out, and can change the value by a third or more.", "Its harmonic spectrum, by frozen waves, leaves it unsettled whether any mode is imaginary. The lowest came out at 3i cm⁻¹ at q = (0, 0, 1/4)."]}, "run_times": {"this_property": ["Drawing of randomly displaced supercells: 2 s on 4 vCPUs (AMD EPYC).", "r²SCAN single point, 144 runs: from 11 s (24 atoms, 32 k-points) to 1.8 min (40 atoms, 25 k-points) on 16 vCPUs, summing to 80 min.", "phono3py and FourPhonon, phonon Boltzmann transport with three-phonon scattering and randomly sampled four-phonon processes, after a fit of force constants to given forces (8 atoms, 1,210 three-phonon q-points): 3.2 min on 16 vCPUs (Intel Xeon).", "Together these used 22 vCPU-hours."]}}